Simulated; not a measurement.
{"formula": "C13H16Cl3NO7", "space_group": "P-1", "property": "electric field gradients and quadrupole couplings", "method": {"name": "r²SCAN+rVV10", "program": "dft", "known_error": "In our tests on 74 crystals, 83 quadrupole couplings of various elements lay typically 10% from the measured ones, and within 25% four times in five, though small ones can be far off."}, "notes": ["The gradients are for atoms at rest. Vzz is the tensor's principal value of largest size. A coupling is the size of eQVzz/h, for the isotope's tabulated quadrupole moment Q (Stone, IAEA, INDC(NDS)-0833, 2021). A site's number counts its element's sites in the structure's order.", "Our tests had no ²H, and no ¹⁴N in a molecule. Where water or a CH₃, NH₃ or NH₄ group turns, a measured coupling is an average, and can be far smaller.", "The remaining notes are on the crystal's structure and ground state.", "In a crystal of molecules, the gap in r²SCAN+rVV10 was typically 35 to 45% narrower than by G₀W₀ in our tests."], "caution": "Some of these results are doubtful; see the notes after them.", "values": {"sites": {"C1": {"Vzz_1e21_V_per_m2": -3.94, "asymmetry": 0.84}, "C2": {"Vzz_1e21_V_per_m2": 1.08, "asymmetry": 0.55}, "C3": {"Vzz_1e21_V_per_m2": 1.1, "asymmetry": 0.35}, "C4": {"Vzz_1e21_V_per_m2": 2.65, "asymmetry": 0.44}, "C5": {"Vzz_1e21_V_per_m2": 2.9, "asymmetry": 0.47}, "C6": {"Vzz_1e21_V_per_m2": -3.92, "asymmetry": 0.92}, "C7": {"Vzz_1e21_V_per_m2": 4.26, "asymmetry": 0.32}, "C8": {"Vzz_1e21_V_per_m2": -3.01, "asymmetry": 0.05}, "C9": {"Vzz_1e21_V_per_m2": 4.33, "asymmetry": 0.37}, "C10": {"Vzz_1e21_V_per_m2": 1.16, "asymmetry": 0.29}, "C11": {"Vzz_1e21_V_per_m2": -1.19, "asymmetry": 0.76}, "C12": {"Vzz_1e21_V_per_m2": 4.26, "asymmetry": 0.31}, "C13": {"Vzz_1e21_V_per_m2": -3.87, "asymmetry": 0.87}, "H1": {"Vzz_1e21_V_per_m2": 2.75, "asymmetry": 0.02, "isotope": "2H", "quadrupole_coupling_size_MHz": 0.19, "highest_NQR_line_MHz": 0.144}, "H2": {"Vzz_1e21_V_per_m2": 2.79, "asymmetry": 0.02, "isotope": "2H", "quadrupole_coupling_size_MHz": 0.193, "highest_NQR_line_MHz": 0.146}, "H3": {"Vzz_1e21_V_per_m2": 2.67, "asymmetry": 0.07, "isotope": "2H", "quadrupole_coupling_size_MHz": 0.185, "highest_NQR_line_MHz": 0.142}, "H4": {"Vzz_1e21_V_per_m2": 2.85, "asymmetry": 0.01, "isotope": "2H", "quadrupole_coupling_size_MHz": 0.197, "highest_NQR_line_MHz": 0.148}, "H5": {"Vzz_1e21_V_per_m2": 2.79, "asymmetry": 0.01, "isotope": "2H", "quadrupole_coupling_size_MHz": 0.193, "highest_NQR_line_MHz": 0.145}, "H6": {"Vzz_1e21_V_per_m2": 2.86, "asymmetry": 0.04, "isotope": "2H", "quadrupole_coupling_size_MHz": 0.198, "highest_NQR_line_MHz": 0.15}, "H7": {"Vzz_1e21_V_per_m2": 2.81, "asymmetry": 0.04, "isotope": "2H", "quadrupole_coupling_size_MHz": 0.194, "highest_NQR_line_MHz": 0.148}, "H8": {"Vzz_1e21_V_per_m2": 2.75, "asymmetry": 0.03, "isotope": "2H", "quadrupole_coupling_size_MHz": 0.19, "highest_NQR_line_MHz": 0.144}, "H9": {"Vzz_1e21_V_per_m2": 2.8, "asymmetry": 0.03, "isotope": "2H", "quadrupole_coupling_size_MHz": 0.194, "highest_NQR_line_MHz": 0.147}, "H10": {"Vzz_1e21_V_per_m2": 2.7, "asymmetry": 0.07, "isotope": "2H", "quadrupole_coupling_size_MHz": 0.187, "highest_NQR_line_MHz": 0.143}, "H11": {"Vzz_1e21_V_per_m2": 2.87, "asymmetry": 0.03, "isotope": "2H", "quadrupole_coupling_size_MHz": 0.198, "highest_NQR_line_MHz": 0.15}, "H12": {"Vzz_1e21_V_per_m2": 2.73, "asymmetry": 0.03, "isotope": "2H", "quadrupole_coupling_size_MHz": 0.189, "highest_NQR_line_MHz": 0.143}, "H13": {"Vzz_1e21_V_per_m2": 2.64, "asymmetry": 0.05, "isotope": "2H", "quadrupole_coupling_size_MHz": 0.183, "highest_NQR_line_MHz": 0.139}, "H14": {"Vzz_1e21_V_per_m2": 3.32, "asymmetry": 0.21, "isotope": "2H", "quadrupole_coupling_size_MHz": 0.23, "highest_NQR_line_MHz": 0.185}, "H15": {"Vzz_1e21_V_per_m2": 2.57, "asymmetry": 0.08, "isotope": "2H", "quadrupole_coupling_size_MHz": 0.177, "highest_NQR_line_MHz": 0.136}, "H16": {"Vzz_1e21_V_per_m2": 2.69, "asymmetry": 0.05, "isotope": "2H", "quadrupole_coupling_size_MHz": 0.186, "highest_NQR_line_MHz": 0.141}, "O1": {"Vzz_1e21_V_per_m2": -13.9, "asymmetry": 0.3, "isotope": "17O", "quadrupole_coupling_size_MHz": 8.57, "highest_NQR_line_MHz": 2.53}, "O2": {"Vzz_1e21_V_per_m2": 15.9, "asymmetry": 0.38, "isotope": "17O", "quadrupole_coupling_size_MHz": 9.82, "highest_NQR_line_MHz": 2.87}, "O3": {"Vzz_1e21_V_per_m2": -14.1, "asymmetry": 0.03, "isotope": "17O", "quadrupole_coupling_size_MHz": 8.71, "highest_NQR_line_MHz": 2.61}, "O4": {"Vzz_1e21_V_per_m2": 15.7, "asymmetry": 0.35, "isotope": "17O", "quadrupole_coupling_size_MHz": 9.75, "highest_NQR_line_MHz": 2.86}, "O5": {"Vzz_1e21_V_per_m2": -14.7, "asymmetry": 0.04, "isotope": "17O", "quadrupole_coupling_size_MHz": 9.12, "highest_NQR_line_MHz": 2.74}, "O6": {"Vzz_1e21_V_per_m2": -15.1, "asymmetry": 0.03, "isotope": "17O", "quadrupole_coupling_size_MHz": 9.32, "highest_NQR_line_MHz": 2.8}, "O7": {"Vzz_1e21_V_per_m2": 15.5, "asymmetry": 0.46, "isotope": "17O", "quadrupole_coupling_size_MHz": 9.6, "highest_NQR_line_MHz": 2.77}, "N": {"Vzz_1e21_V_per_m2": -7.16, "asymmetry": 0.37, "isotope": "14N", "quadrupole_coupling_size_MHz": 3.54, "highest_NQR_line_MHz": 2.98}, "Cl1": {"Vzz_1e21_V_per_m2": 39.4, "asymmetry": 0.02, "Vzz_axis": "towards a neighbouring C", "isotope": "35Cl", "quadrupole_coupling_size_MHz": 77.8, "highest_NQR_line_MHz": 38.9}, "Cl2": {"Vzz_1e21_V_per_m2": 39.5, "asymmetry": 0.01, "Vzz_axis": "towards a neighbouring C", "isotope": "35Cl", "quadrupole_coupling_size_MHz": 77.9, "highest_NQR_line_MHz": 39.0}, "Cl3": {"Vzz_1e21_V_per_m2": 38.8, "asymmetry": 0.01, "Vzz_axis": "towards a neighbouring C", "isotope": "35Cl", "quadrupole_coupling_size_MHz": 76.7, "highest_NQR_line_MHz": 38.3}}}, "structure": {"cell": {"a": 9.448, "b": 9.929, "c": 10.587, "alpha": 71.07, "beta": 65.7, "gamma": 63.75}, "sites": [["C", "2i", 0.0171, 0.1728, 0.4862], ["C", "2i", 0.1389, 0.8868, 0.1184], ["C", "2i", 0.1661, 0.7509, 0.4527], ["C", "2i", 0.1711, 0.3147, 0.8604], ["C", "2i", 0.2232, 0.3272, 0.0616], ["C", "2i", 0.2526, 0.944, 0.132], ["C", "2i", 0.2524, 0.1958, 0.2876], ["C", "2i", 0.2532, 0.2822, 0.7063], ["C", "2i", 0.2745, 0.1666, 0.147], ["C", "2i", 0.2707, 0.7179, 0.7631], ["C", "2i", 0.3113, 0.4034, 0.0938], ["C", "2i", 0.3174, 0.3266, 0.2444], ["C", "2i", 0.4475, 0.6402, 0.7615], ["H", "2i", 0.0167, 0.9217, 0.1971], ["H", "2i", 0.1237, 0.9377, 0.0143], ["H", "2i", 0.0882, 0.382, 0.1006], ["H", "2i", 0.1927, 0.7634, 0.1273], ["H", "2i", 0.1922, 0.7012, 0.3638], ["H", "2i", 0.2189, 0.6602, 0.5293], ["H", "2i", 0.2241, 0.8361, 0.4142], ["H", "2i", 0.1916, 0.751, 0.8659], ["H", "2i", 0.2474, 0.5263, 0.0838], ["H", "2i", 0.2434, 0.4053, 0.3188], ["H", "2i", 0.2301, 0.6391, 0.7481], ["H", "2i", 0.254, 0.8209, 0.6834], ["H", "2i", 0.3141, 0.0968, 0.3542], ["H", "2i", 0.3894, 0.3164, 0.8544], ["H", "2i", 0.4054, 0.1026, 0.0983], ["H", "2i", 0.4382, 0.379, 0.0211], ["O", "2i", 0.0286, 0.3189, 0.9224], ["O", "2i", 0.0772, 0.2544, 0.3606], ["O", "2i", 0.103, 0.0557, 0.5408], ["O", "2i", 0.1741, 0.0885, 0.156], ["O", "2i", 0.3985, 0.8732, 0.1202], ["O", "2i", 0.4747, 0.4959, 0.2287], ["O", "2i", 0.4859, 0.2593, 0.2494], ["N", "2i", 0.2696, 0.3286, 0.9128], ["Cl", "2i", 0.0991, 0.3709, 0.6208], ["Cl", "2i", 0.328, 0.0803, 0.7213], ["Cl", "2i", 0.4221, 0.3469, 0.6043]], "relaxed_in": "r²SCAN+rVV10", "starting_structure": "a measured one from the Crystallography Open Database"}, "ground_state": {"method": "r²SCAN+rVV10", "program": "dft", "energy_above_hull_meV_per_atom": 245, "magnetic_order": "none"}, "notes_on_the_results": {"notes": ["By Löwdin's projections, Cl1's p orbital along the axis of Vzz holds 1.23 electrons, and the two across it 1.94 each on average; Cl2's p orbital along the axis of Vzz holds 1.21 electrons, and the two across it 1.94 each on average; Cl3's p orbital along the axis of Vzz holds 1.23 electrons, and the two across it 1.94 each on average. These counts move charge from anions to cations, so they compare only between sites with like neighbours, and to about 0.03 electron. In our tests such counts followed large changes of a gradient, but not always those of about 10%.", "Where the asymmetry is near 1, Vzz's sign and axis say little.", "The remaining notes are on the crystal's structure and ground state.", "Its volume ends 10% smaller than in the measured structure from which it began. The calculation leaves out thermal and zero-point expansion."]}, "run_times": {"this_property": ["r²SCAN+rVV10 single point with electric field gradients (80 atoms, 60 k-points): 31 s on 16 vCPUs (AMD EPYC).", "r²SCAN+rVV10 single point (80 atoms, 60 k-points): 35 s on 16 vCPUs (AMD EPYC).", "Together these used 18 vCPU-minutes."]}}